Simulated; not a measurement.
{"formula": "HfO2", "space_group": "Fm-3m", "property": "band gap", "method": {"name": "HSE06, without phonons or spin–orbit coupling, but for the values that name the coupling", "program": "dft"}, "notes": ["The change that spin–orbit coupling makes to the gap is from HSE06 made self-consistent with it."], "values": {"band_gap_eV": 5.41, "gap_type": "direct", "valence_top_at": "X", "conduction_bottom_at": "X", "least_direct_gap_eV": 5.41, "band_gap_with_spin_orbit_eV": 5.42, "least_direct_gap_with_spin_orbit_eV": 5.42}, "measured": ["Measured on HfO2 (amorphous): band gap 5.7 eV (electron energy loss spectroscopy).", "Measured on HfO2 (phase not stated): band gap 5.8 eV (approximate value).", "Measured on HfO2 (monoclinic, P21/c): smallest direct gap 5.61 eV (powder, 300 K, diffuse reflectance).", "Measured on HfO2 (phase not stated): smallest direct gap 5.9 eV."], "structure": {"cell": {"a": 5.058}, "sites": [["Hf", "4a", 0, 0, 0], ["O", "8c", 0.25, 0.25, 0.25]], "relaxed_in": "r²SCAN", "starting_structure": "a calculated one from the Materials Project"}, "ground_state": {"method": "r²SCAN", "program": "dft", "energy_above_hull_meV_per_atom": 81, "band_gap_eV": 4.3, "band_gap_with_spin_orbit_eV": 4.31, "magnetic_order": "none"}, "notes_on_the_results": {"notes": ["The remaining notes are on the crystal's structure and ground state.", "The crystal lies 81 meV per atom above another structure of this formula, a measured one (COD 1528988) in space group P2_1/c."], "on_the_method": {"known_error": "In our tests on crystals other than halides to which it gave 4 to 6 eV, HSE06 missed 14 measured band gaps by 0.4 eV on average, nearly always too narrow, and 28 edges of absorption by as much, either way."}}, "run_times": {"this_property": ["HSE06 single point with band energies, 2 runs (3 atoms, bands at 1 k-point): 4 s (5×5×5 k-mesh) and 6 s (6×6×6 k-mesh) on 16 vCPUs.", "HSE06+SOC single point with band energies (3 atoms, 5×5×5 k-mesh, bands at 1 k-point): 11 s on 16 vCPUs (AMD EPYC).", "Together these used 5.6 vCPU-minutes."]}}